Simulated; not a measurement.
{"title": "Diffusion of Mg through HfC, by Hf vacancies", "series": ["Guests in HfC, on the Hf site", "Mg in conducting carbides, on a metal's site"], "method": "Plane-wave PAW DFT in our DFT code, in a neutral periodic cell of the ideal crystal, of fixed size, at 0 K, with no zero-point energy or spin–orbit coupling. The learned potentials PET-MAD-S 1.6 and PET-OMat-S 1.0 proposed starting structures, and give none of the values. r²SCAN relaxed them with quicker settings: a 2×2×2 k-mesh, a smearing of 0.2 eV, coarser grids, larger cores for a host's late metals, and plane waves that fade out around 390 eV. r²SCAN's energies are single points at those structures, on a 5×5×5 mesh (interpolated from a coarser one) with that cutoff at 390 eV and a search for lower electronic and magnetic states, and are extrapolated from a smearing of 0.1 eV to none. PBEsol, RPBE and optB86b-vdW gave single points on the coarse mesh, with spin only where r²SCAN has moments and with those structures stretched to each one's own lattice, and take r²SCAN's correction for the mesh.", "search": "As the barrier was high, each potential led a search of its own. In the one that is kept, the potential found 97 forms and tried 378 paths between them. Over both, r²SCAN made 96 relaxations, screened the saddles that could matter by single points, and made 53 climbing-image elastic bands, from bent starts. No saddle's vibrations were calculated. The search allows one vacancy, within 6.0 Å of the guest, and at most one host atom on a wrong site, so it leaves out clusters of vacancies. This is diffusion through the perfect lattice, while in a real film grain boundaries are often much faster.", "definitions": "The migration barrier is the highest saddle of the lowest path found on which the guest can travel without end, over the defect's lowest form. The pair has to travel as a whole, so the vacancy must also get round the guest, or leave it and come back. A binding energy is positive where the two attract. The activation energies are the highest saddle over the lone guest on its site, with and without the cost of making the vacancy, and hold at low temperature while few guests are paired. But where a vacancy costs less than the binding energy, most guests on these sites are paired in equilibrium, so the one with equilibrium vacancies counts from the pair, and equals the migration barrier. Clusters aren't allowed for. A guest that prefers another sort of site has to pay that difference too. A removed host atom goes to a reservoir at either of two limits. Each is where the host meets that pure element (hexagonal close-packed Hf; diamond) or, if that comes first, where the other element's vacancies cost nothing. Each method has its own limits, which are named as in r²SCAN. These are outer bounds, which ignore antisites, the host's other compounds and any that the guest would form. A relaxation volume is by how much the defect would swell a free crystal, and directions are on the conventional cell's three axes.", "known_errors": "Against measurements, the main method's activation energies with equilibrium vacancies, taken at a pure element's chemical potential or midway between the two and not at these records' narrower limits, were 51% off on average (2.25 eV, and at worst 101% too high, for Mo in MoSi₂) for 10 cases in TiC, ZrC, NbC, NiAl, MoSi₂, TiSi₂, CoSi₂ and TiN, and 9 were too high. That misses our mark for the values. The other functionals erred alike. The cell's size and the search's limits explain a part. The rest, which wasn't tested, is probably that real samples are off stoichiometry, and diffuse by clusters of defects or along boundaries. So diffusion in a real film may be many decades faster. The barrier wasn't checked apart from the other terms. In tests, a final mesh 1.6 times as dense moved 9 barriers by 0.01 eV on average (0.4% of their size, and 0.03 eV at most), and 21 vacancies' formation energies by 0.03 eV on average (1.4% of their size, and 0.13 eV at most). Cells of twice the size moved 14 barriers by 0.09 eV on average (3.0% of their size, and 0.39 eV at most), and 12 vacancies' formation energies by 0.07 eV on average (2.3% of their size, and 0.29 eV at most). VASP in our DFT code's place moved 7 barriers by 0.01 eV on average (0.3% of their size, and 0.02 eV at most), and 4 vacancies' formation energies by 0.01 eV on average (0.3% of their size, and 0.02 eV at most). The search can miss a lower path or form. Of 53 routes that a test searched again, twice as hard and with other potentials, 4 ended with a saddle or a resting form over 0.1 eV lower, and 2 with one that much higher, by up to 23% of the barrier. Binding energies are less sure in proportion. The denser mesh moved 7 of them by 0.03 eV on average (9% of their size, and 0.06 eV at most), and the larger cells moved 10 by 0.04 eV (10%, and 0.14 eV at most).", "host": {"name": "HfC", "structure": "rock salt", "space_group": "Fm-3m (225)", "r²SCAN lattice constants, Å": [4.641, 4.641, 4.641], "r²SCAN bulk modulus, GPa": 245, "supercell": "128 sites, at least 13.13 Å from their images", "formation energy, eV per atom": {"r²SCAN": -1.14, "PBEsol": -1.0, "RPBE": -0.97, "optB86b-vdW": -1.05}, "r²SCAN mean Bader charges, e": {"Hf": 2.07, "C": -2.07}, "r²SCAN chemical potentials, in eV from the pure elements'": {"Hf-rich (where C vacancies cost nothing)": {"Hf": -0.84, "C": -1.44}, "C-rich": {"Hf": -2.28, "C": 0.0}}}, "values": {"migration barrier, eV": {"r²SCAN": 5.04, "PBEsol": 5.05, "RPBE": 4.78, "optB86b-vdW": 4.89}, "vacancy's formation energy, eV": {"against pure Hf": {"r²SCAN": 9.13, "PBEsol": 9.01, "RPBE": 8.19, "optB86b-vdW": 9.04}, "Hf-rich (where C vacancies cost nothing)": {"r²SCAN": 8.29, "RPBE": 7.36, "optB86b-vdW": 8.36}, "C-rich": {"r²SCAN": 6.85, "RPBE": 6.24, "optB86b-vdW": 6.94}}, "activation energy with equilibrium vacancies, eV": {"Hf-rich (where C vacancies cost nothing)": {"r²SCAN": 11.74, "PBEsol": 11.68, "RPBE": 10.64, "optB86b-vdW": 11.73}, "C-rich": {"r²SCAN": 10.3, "PBEsol": 10.46, "RPBE": 9.52, "optB86b-vdW": 10.31}}, "the lone vacancy": "It rebuilds itself, which gains 0.72 eV in r²SCAN with the quicker settings. Empty or shared sites: Hf, C. An atom of C lies off the sites, 1.35 Å from an atom of C.", "binding energy of the lowest pair, eV": {"r²SCAN": 1.59, "PBEsol": 1.59, "RPBE": 1.5, "optB86b-vdW": 1.52}, "activation energy at a fixed concentration of vacancies, eV": {"r²SCAN": 3.45, "RPBE": 3.28, "optB86b-vdW": 3.37}, "the path's highest hop that moves the guest": {"in which": "the guest moves 3.17 Å", "its top over the lowest pair, eV": {"r²SCAN": 2.55, "PBEsol": 2.42, "RPBE": 2.32, "optB86b-vdW": 2.37}}, "directions": "That barrier is for travel in all three dimensions."}, "rates": {"about": "Each is log₁₀ of a rate in s⁻¹, as ν exp(−E/kT) with that functional's energy. ν is 3.5 THz, the frequency in a sine-shaped well of the limiting hop's r²SCAN height, length and mass. That leaves out the entropy and the number of equivalent hops, which can add two or more decades, and an error of 0.1 eV is 0.75 decades at 400 °C.", "one pair's passages over the highest saddle": {"100 °C": {"r²SCAN": -55.5, "PBEsol": -55.6, "RPBE": -52.1, "optB86b-vdW": -53.5}, "400 °C": {"r²SCAN": -25.2, "PBEsol": -25.2, "RPBE": -23.3, "optB86b-vdW": -24.1}, "800 °C": {"r²SCAN": -11.1, "PBEsol": -11.2, "RPBE": -9.9, "optB86b-vdW": -10.4}}}, "the lowest form, in r²SCAN": {"form": "The guest is on a site of Hf, 0.11 Å from its centre. Empty or shared sites: C (2.4 Å from the guest), Hf (3.4 Å from the guest). An atom of C (2.9 Å from the guest) lies off the sites, 1.33 Å from an atom of C.", "guest's nearest atoms' distances, Å": {"C": [2.26, 2.32, 2.36, 2.37, 2.38, 2.92]}, "guest's Bader charge, e": 1.67, "guest's Bader volume, Å³": 5.4, "guest's moment, μB": 0.04, "relaxation volume, Å³": 2.0, "atoms around the guest (x y z from it, Å)": "C -0.01 -0.07 -2.26; C -0.01 2.31 0.13; C -2.36 -0.07 0.15; C 0.10 -2.33 0.43; C 2.38 -0.04 0.10; C 0.85 -2.34 1.53; Hf -0.01 2.26 -2.22; Hf -2.31 -0.06 -2.20; Hf 2.29 -0.04 -2.22; Hf 2.29 2.26 0.10; Hf -2.31 2.24 0.12; Hf -0.01 -2.35 -2.26; Hf -2.37 -2.35 0.18; Hf -0.01 2.38 2.40; Hf 2.41 -0.01 2.37; Hf 2.48 -2.36 -0.05; Hf -2.46 -0.08 2.41"}, "the highest saddle, in r²SCAN": {"on a hop in which": "an atom of Hf moves 3.3 Å", "guest's nearest atoms' distances, Å": {"C": [2.19, 2.21, 2.21, 2.4, 2.4, 2.42, 2.53]}, "guest's Bader charge, e": 1.69, "guest's Bader volume, Å³": 4.8, "guest's moment, μB": 0.0, "relaxation volume, Å³": 4.7, "atoms around the guest (x y z from it, Å)": "C -1.62 0.10 1.47; C -0.19 -0.02 -2.20; C 2.20 -0.01 0.20; C -0.21 -2.38 0.20; C -0.18 2.39 0.17; C -2.39 0.03 0.38; C -0.68 0.11 2.44; Hf 2.12 -0.02 -2.13; Hf -0.17 2.31 -2.12; Hf 2.11 -2.32 0.19; Hf -0.20 -2.33 -2.12; Hf 2.16 2.30 0.16; Hf -2.48 -0.02 -2.16; Hf 2.22 -0.02 2.48; Hf -2.48 2.38 0.12; Hf -0.04 2.39 2.47; Hf -0.26 -2.40 2.49; Hf -2.49 -2.41 0.22"}, "path": {"about": "Energies here are r²SCAN's with the quicker settings, over form A, which is the lowest with the final ones. These hops can be repeated without end, and each round advances the guest by 1.64 Å along [1 0 -1] on average.", "forms": {"A": {"energy, eV": 0.0, "form": "The guest is on a site of Hf, 0.11 Å from its centre. Empty or shared sites: C (2.4 Å from the guest), Hf (3.4 Å from the guest). An atom of C (2.9 Å from the guest) lies off the sites, 1.33 Å from an atom of C."}, "B": {"energy, eV": 2.03, "form": "The guest is on a site of Hf, 0.59 Å from its centre. Empty or shared sites: C (1.8 Å from the guest), Hf (3.1 Å from the guest). An atom of C (2.0 Å from the guest) lies off the sites, 1.33 Å from an atom of C."}, "C": {"energy, eV": 0.04, "form": "The guest is on a site of Hf, 0.06 Å from its centre. Empty or shared sites: C (2.4 Å from the guest), Hf (3.3 Å from the guest). An atom of C (3.6 Å from the guest) lies off the sites, 1.33 Å from an atom of C."}, "D": {"energy, eV": 0.19, "form": "The guest is on a site of Hf, 0.27 Å from its centre. Empty or shared sites: Hf (3.6 Å from the guest), C (4.2 Å from the guest). An atom of C (2.2 Å from the guest) lies off the sites, 1.35 Å from an atom of C."}, "E": {"energy, eV": 3.24, "form": "The guest is on a site of Hf, 0.38 Å from its centre. Empty or shared sites: C (4.4 Å from the guest), Hf (6.1 Å from the guest). An atom of C (2.1 Å from the guest) lies off the sites, 1.44 Å from an atom of C."}, "F": {"energy, eV": 3.31, "form": "The guest is on a site of Hf, 0.49 Å from its centre. Empty or shared sites: C (4.5 Å from the guest), Hf (6.1 Å from the guest). An atom of C (2.0 Å from the guest) lies off the sites, 1.58 Å from an atom of C."}}, "hops": [{"from": "A", "to": "B", "in which": "an atom of C moves 2.99 Å", "top, eV": 3.65}, {"from": "B", "to": "C", "in which": "the guest moves 3.17 Å", "top, eV": 2.54}, {"from": "C", "to": "A", "in which": "an atom of C moves 1.26 Å", "top, eV": 0.62}, {"from": "A", "to": "D", "in which": "an atom of C moves 2.77 Å and an atom of C moves 1.23 Å", "top, eV": 1.25}, {"from": "D", "to": "E", "in which": "an atom of Hf moves 3.3 Å", "top, eV": 4.99}, {"from": "E", "to": "F", "in which": "an atom of C moves 0.43 Å and an atom of C moves 0.43 Å", "top, eV": 3.38}, {"from": "F", "to": "E", "in which": "an atom of C moves 0.43 Å and an atom of C moves 0.43 Å", "top, eV": 3.38}, {"from": "E", "to": "D", "in which": "an atom of Hf moves 3.3 Å", "top, eV": 4.99}, {"from": "D", "to": "A", "in which": "an atom of C moves 2.77 Å and an atom of C moves 1.23 Å", "top, eV": 1.25}]}, "run_times": ["r²SCAN relaxation of the perfect supercell, in our DFT code (128 atoms): 133 s on 16 vCPUs (AMD EPYC).", "r²SCAN single points at the full cutoff, on the fine mesh with a search for lower electronic states, and on the coarse mesh, in our DFT code, 2 runs (127 to 128 atoms): 669 to 695 s each on 32 vCPUs (AMD EPYC).", "single points in PBEsol, RPBE, optB86b-vdW, in our DFT code, 2 runs (127 to 128 atoms): 291 to 339 s each on 8 vCPUs (AMD EPYC, Intel Xeon).", "relaxations of a reference crystal or molecule in each functional, in our DFT code, 8 runs (2 to 8 atoms): 4 to 20 s each on 8 vCPUs (AMD EPYC).", "a search for forms and paths with the learned potential PET-OMat-S 1.0, which only proposes structures (127 atoms): 2,023 s on 8 vCPUs (AMD EPYC).", "a stretch of the search for the lowest path, which is many r²SCAN relaxations and elastic bands, in our DFT code, 2 runs (127 atoms): 715 to 1,588 s each on one H100.", "a search for forms and paths with the learned potential PET-MAD-S 1.6, which only proposes structures (127 atoms): 5,319 s on 8 vCPUs (Intel Xeon).", "r²SCAN single points at the full cutoff, on the fine mesh with a search for lower electronic states, and on the coarse mesh, in our DFT code, 5 runs (127 to 128 atoms): 37 to 81 s each on one H100.", "single points in PBEsol, RPBE, optB86b-vdW, in our DFT code, 2 runs (127 to 128 atoms): 17 to 73 s each on one H100.", "a search for single sites' forms with the learned potential PET-OMat-S 1.0, which only proposes structures, 2 runs (127 to 128 atoms): 72 to 692 s each on 4 vCPUs (AMD EPYC).", "r²SCAN relaxations of one site, in our DFT code, 2 runs (127 to 128 atoms): 152 to 1,408 s each on 8 vCPUs (AMD EPYC, AMD EPYC 9755)."]}